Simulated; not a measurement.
{"formula": "V4O7F5", "space_group": "P1", "property": "relaxed structure and formation energy", "method": {"name": "r²SCAN+U (U = 1 eV on V)", "program": "dft", "known_error": "On oxides and halides with a U in our tests, it missed measured formation enthalpies by 0.03 eV per atom and volumes by 1% on average. Its competing phases and elements may have used any of our builds. Put on one zero, their energies agreed within 0.13 meV per atom in nine of ten, but about one magnetic run in fifty ended in another state."}, "notes": ["The hull is built from a list of measured and predicted phases of these elements, in the same method. Most of those were relaxed by a learned potential and then loosely by DFT, which in a few left the potential's cell as it was.", "The energies of the metals with a U, and of O₂, F₂ and Cl₂, each have a shift that is fitted to measured formation enthalpies.", "In our tests on fluorides of Cr and Co, the method favoured the metal's higher valence by about 0.2 eV per metal atom, which bears on the energy above the hull.", "A label such as V1 counts that element's sites, in the structure's order.", "The formation energy is relative to V's fitted energy, O₂'s fitted energy and F₂'s fitted energy.", "Its gap is called direct or indirect in the zone of the magnetic cell, which is twice as large as the crystal's primitive cell and folds its bands.", "In our tests on six oxides and oxyhalides of Ti or V with one d electron, the gap in r²SCAN with a U was 0.1 to 0.7 eV too narrow in three, but about 0.8 too wide in the three whose measured gaps are only 0.1 to 0.2 eV.", "r²SCAN+U can choose the wrong magnetic order, or give one to a crystal that really has none.", "A U can give moments to a compound with one d electron that really has none, as it does the metal SrVO₃, and VO₂, whose ions really pair."], "caution": "Some of these results are doubtful; see the notes after them.", "structure": {"cell": {"a": 5.079, "b": 5.246, "c": 7.289, "alpha": 93.12, "beta": 90.36, "gamma": 90.22}, "sites": [["V", "1a", 0, 0, 0], ["V", "1a", 0.0077, 0.9885, 0.5118], ["V", "1a", 0.4973, 0.4892, 0.0225], ["V", "1a", 0.5709, 0.4863, 0.5179], ["O", "1a", 0.3317, 0.2329, 0.9554], ["O", "1a", 0.4446, 0.5233, 0.2411], ["O", "1a", 0.6259, 0.5128, 0.7363], ["O", "1a", 0.7475, 0.82, 0.0307], ["O", "1a", 0.7523, 0.2323, 0.4483], ["O", "1a", 0.8264, 0.7333, 0.4496], ["O", "1a", 0.9591, 0.0202, 0.735], ["F", "1a", 0.1313, 0.0226, 0.2479], ["F", "1a", 0.2453, 0.3274, 0.5328], ["F", "1a", 0.2484, 0.7254, 0.9413], ["F", "1a", 0.3337, 0.8272, 0.5324], ["F", "1a", 0.8326, 0.3308, 0.0443]], "relaxed_in": "r²SCAN+U (U = 1 eV on V)", "before_relaxation": {"source": "a calculated one from the Materials Project", "space_group": "P1", "cell": {"a": 5.068, "b": 5.245, "c": 7.23, "alpha": 93.18, "beta": 90.27, "gamma": 90.26}, "sites": [["V", "1a", 0, 0, 0], ["V", "1a", 0.0114, 0.9885, 0.5125], ["V", "1a", 0.4986, 0.4877, 0.0236], ["V", "1a", 0.5721, 0.4871, 0.5202], ["O", "1a", 0.3338, 0.2269, 0.9559], ["O", "1a", 0.4425, 0.5205, 0.2467], ["O", "1a", 0.6301, 0.5124, 0.7436], ["O", "1a", 0.7455, 0.8192, 0.0381], ["O", "1a", 0.7525, 0.2291, 0.4504], ["O", "1a", 0.83, 0.7295, 0.45], ["O", "1a", 0.9572, 0.0174, 0.742], ["F", "1a", 0.1385, 0.0202, 0.2498], ["F", "1a", 0.2444, 0.3249, 0.5398], ["F", "1a", 0.2447, 0.721, 0.9433], ["F", "1a", 0.339, 0.8254, 0.5396], ["F", "1a", 0.8362, 0.3293, 0.0512]]}}, "values": {"formation_energy_eV_per_atom": -2.557, "energy_above_hull_meV_per_atom": 17, "band_gap_eV": 1.21, "gap_is_direct": true, "least_direct_gap_eV": 1.21, "density_g_per_cm3": 3.52, "volume_Å3_per_atom": 12.12, "magnetic_order": "antiferromagnetic", "kind_of_order_is_decided_in_this_method": true, "net_moment_μB_per_formula_unit": 0.0, "dimensions_of_bonding": 3, "is_polar": true, "nearest_neighbours_Å": {"V–O": 1.61, "V–F": 1.86}, "neighbours": {"V1": "3 O (1 at 1.61, 1 at 1.95 and 1 at 2.11 Å) and 3 F (1 at 1.92 and 2 at 1.95 Å) [VO₃F₃ octahedron, uneven bonds, angles 82 to 99°]", "V2": "3 O (1 at 1.65, 1 at 1.66 and 1 at 1.90 Å, the nearest two 103° apart) and 3 F (1 at 1.87, 1 at 2.04 and 1 at 2.14 Å) [VO₃F₃ octahedron, uneven bonds, angles 77 to 103°]", "V3": "4 O (2 at 1.62 to 1.63 and 2 at 2.15 to 2.20 Å, the nearest two 105° apart) and 2 F at 1.89 and 1.91 Å [VO₄F₂ octahedron, uneven bonds, angles 76 to 105°]", "V4": "4 O (2 at 1.61 to 1.68 and 2 at 1.92 to 2.13 Å) and 2 F at 1.86 and 2.16 Å [VO₄F₂ octahedron, uneven bonds, angles 76 to 103°]", "O1, O2, O3 and O4": "2 V (1 at 1.61 to 1.63 and 1 at 2.11 to 2.20 Å) (146 to 160° apart)", "O5, O6 and O7": "2 V (1 at 1.65 to 1.68 and 1 at 1.90 to 1.95 Å) (147 to 163° apart)", "F1, F3 and F5": "2 V at 1.89 to 2.04 Å (140 to 149° apart)", "F2 and F4": "2 V (1 at 1.86 to 1.87 and 1 at 2.14 to 2.16 Å) (150 to 151° apart)"}, "shortest_distances_of_other_pairs_Å": {"V–V": 3.43}, "lowest_mixture_of_other_formulas": [{"formula": "V2O3F4", "space_group": "C2/c", "share_of_atoms": 0.422, "formation_energy_eV_per_atom": -2.61, "structure_is_from": "our own calculations"}, {"formula": "V2O5", "space_group": "P4/n", "share_of_atoms": 0.328, "formation_energy_eV_per_atom": -2.296, "structure_is_from": "our own calculations"}, {"formula": "VOF2", "space_group": "Cc", "share_of_atoms": 0.25, "formation_energy_eV_per_atom": -2.88, "structure_is_from": "our own calculations"}], "energy_above_that_mixture_meV_per_atom": 17}, "notes_on_the_results": {"notes": ["DFT reaches this structure both by itself and after a learned potential has taken the relaxation's first steps. No distortion of lower symmetry was looked for, except any that an order of spins or orbitals brings, so the crystal may be unstable against one.", "The lowest orders that were compared lie within 1 meV per magnetic atom of each other, so in this method the crystal would order only below about 10 K, if at all, unless other pairs of spins couple more strongly.", "Through their 3 O and 3 F, V1 and V2 each share corners with 6 V (V–O/F–V 140 to 163°). Through their 4 O and 2 F, V3 and V4 each share corners with 6 V (V–O/F–V 140 to 160°).", "Another structure of this formula, one from the Materials Project in space group P1 too but with its atoms arranged differently, lies 6 meV per atom below the crystal. That structure has a formation energy of −2.564 eV per atom and 12.3 Å³ per atom, and is listed with 16 atoms in its primitive cell. On its own mesh of k-points, that structure's gap is 0.8 eV in r²SCAN+U (a full calculation may find another magnetic order, and a gap that differs by about 1 eV).", "The V₂O₅ in the mixture lies 11 meV per atom below a measured form, which is in space group Pmmn (COD 2020756).", "Occupations of the d shells' natural orbitals, out of 1 for each spin, with U = 1 eV on V: V1, majority 0.94, 0.36, 0.30, 0.28, 0.20 and minority 0.31, 0.23, 0.21, 0.20, 0.08; V2, majority 0.38, 0.35, 0.33, 0.30, 0.27 and minority 0.36, 0.32, 0.29, 0.27, 0.24; V3, 0.39, 0.34, 0.31, 0.28, 0.26 in both spins; V4, 0.38, 0.33, 0.31, 0.30, 0.25 in both spins.", "The electrons with a U may settle in several states, and this is the lowest that a search found in this cell."]}, "run_times": {"relaxation_and_ground_state": ["The learned potential PET-OMat, first guess at the structure, which DFT may not use (16 atoms): 13 s on 4 vCPUs (AMD EPYC).", "r²SCAN+U single point, 19 runs (spin-polarised): from 9 s (16 atoms, 48 k-points) to 59 s (32 atoms, 96 k-points) on 16 vCPUs, summing to 6.8 min.", "r²SCAN+U single point (16 atoms, 60 k-points, light settings): 15 s on 4 vCPUs (AMD EPYC).", "r²SCAN+U search for the lowest filling of the orbitals, 3 runs (spin-polarised, light settings): from 20 s (16 atoms, 18 k-points) to 28 s (32 atoms, 9 k-points) on 4 vCPUs, summing to 71 s.", "r²SCAN+U relaxation, 2 runs (16 atoms, spin-polarised): 24 s (60 k-points, 7 steps) and 29 s (48 k-points, 9 steps) on 16 vCPUs (AMD EPYC).", "r²SCAN+U single point with band energies, 2 runs (32 atoms, 96 k-points, spin-polarised): 51 s (bands at 30 k-points) and 67 s (bands at 68 k-points) on 16 vCPUs (AMD EPYC).", "Together these used 2.7 vCPU-hours."]}}